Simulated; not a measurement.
{"formula": "CeMnIrSi2", "space_group": "I-4m2", "property": "plasma frequency and Fermi velocity", "method": {"name": "r²SCAN", "program": "The DFT code and BoltzTraP2 26.3.1", "known_error": "In our tests on 28 metals, its plasma frequencies missed the measured ones by 13% in the median and were mostly too high, most of all in the magnets Fe and FeSn, at 1.7 and 2.6 times the measured."}, "notes": ["BoltzTraP2 interpolated the bands from 349 irreducible k-points. The sums over the Fermi surface are at 300 K, without spin–orbit coupling, averaged over magnetic domains. The plasma frequency is Drude's, unscreened. All electrons are taken to have one mean free path λ, which isn't calculated. Correlations that make electrons heavier are left out.", "These are the figures of the magnetic order that is given, and can change much with that order.", "Where Ce's 4f states lie at the Fermi level, their correlation can make the real velocity and plasma frequency far lower.", "The remaining notes are on the crystal's structure and ground state.", "r²SCAN leaves the 4f electron of trivalent Ce at the Fermi level, which can make an insulator a metal. A partly filled 4f shell has several states in r²SCAN, and a calculation can end in one that is up to 0.1 eV per atom above the lowest.", "r²SCAN can give a metal moments that are too large, or that the real one lacks, and can choose the wrong order."], "caution": "The crystal's structure or ground state is in some doubt; see the notes after the results.", "values": {"plasma_frequency_eV": 1.78, "rms_fermi_velocity_1e5_m_per_s": 1.75, "resistivity_times_mean_free_path_1e-16_ohm_m2": 29.8, "lowest_plasma_frequency_eV": 1.7, "highest_plasma_frequency_eV": 1.94, "resistivity_times_mean_free_path_along_best_axis_1e-16_ohm_m2": 28.8, "resistivity_times_mean_free_path_along_worst_axis_1e-16_ohm_m2": 30.4}, "structure": {"cell": {"a": 4.043, "c": 10.429}, "sites": [["Ce", "2a", 0, 0, 0], ["Mn", "2c", 0, 0.5, 0.25], ["Ir", "2d", 0, 0.5, 0.75], ["Si", "4e", 0, 0, 0.382]], "relaxed_in": "r²SCAN", "starting_structure": "a calculated one from the Alexandria database"}, "ground_state": {"method": "r²SCAN", "program": "dft", "energy_above_hull_meV_per_atom": 0, "magnetic_order": "antiferromagnetic"}, "notes_on_the_results": {"notes": ["The plasma frequency is 1.70 eV in the ab plane and 1.94 along c, with a root mean square of 1.78. On their own k-mesh, these sums have 0.68 states per eV and atom at the Fermi level.", "The resistivity times λ is 30.4 × 10⁻¹⁶ Ω m² in the ab plane and 28.8 along c, with a harmonic mean of 29.8.", "The remaining notes are on the crystal's structure and ground state.", "In its magnetic order, a distortion strains the crystal by up to 0.2%, which is averaged out in the structure that is given."]}, "run_times": {"this_property": ["r²SCAN single point with band energies, 3 runs (10 atoms, 576 k-points, spin-polarised): from 60 s (bands at 320 k-points) to 89 s (bands at 349 k-points) on 16 vCPUs (Intel Xeon), summing to 3.6 min.", "BoltzTraP2, band interpolation and Boltzmann transport, 2 runs (10 atoms, 12 bands): 5 s (349 irreducible k-points) and 6 s (134 irreducible k-points) on 4 vCPUs (AMD EPYC).", "Together these used 59 vCPU-minutes."]}}